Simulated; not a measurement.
{"formula": "Ag8GeS6", "space_group": "Pna2_1", "property": "relaxed structure and ground state", "method": {"name": "r²SCAN+rVV10", "program": "dft", "in_general": "The crystal is relaxed with density functional theory in a plane-wave PAW code, using r²SCAN+rVV10, with spin. That is r²SCAN, a meta-GGA functional, with the nonlocal rVV10 term for dispersion forces. DFT starts from a learned potential's guess (PET-MAD or PET-OMat) where that lies near the starting structure, and from the starting structure too where the guess goes far. A few collinear magnetic orders are tried wherever a moment survives, and the relaxation keeps the starting symmetry unless such an order lowers it. All this is at 0 K, for perfectly ordered crystals, without zero-point energy, spin–orbit coupling or a Hubbard U."}, "structure": {"cell": {"a": 15.084, "b": 7.407, "c": 10.527}, "sites": [["Ag", "4a", 0.0125, 0.0176, 0], ["Ag", "4a", 0.0575, 0.2317, 0.2255], ["Ag", "4a", 0.0689, 0.5792, 0.9003], ["Ag", "4a", 0.0917, 0.6016, 0.5875], ["Ag", "4a", 0.1349, 0.2684, 0.7595], ["Ag", "4a", 0.2199, 0.0089, 0.9679], ["Ag", "4a", 0.2306, 0.8762, 0.5702], ["Ag", "4a", 0.2416, 0.6404, 0.7903], ["Ge", "4a", 0.1232, 0.7287, 0.2366], ["S", "4a", 0.0026, 0.7247, 0.1163], ["S", "4a", 0.1149, 0.8386, 0.7539], ["S", "4a", 0.1172, 0.2774, -0.0043], ["S", "4a", 0.1229, 0.4907, 0.3644], ["S", "4a", 0.1286, 0.9713, 0.3619], ["S", "4a", 0.2398, 0.7298, 0.1093]], "relaxed_in": "r²SCAN+rVV10", "starting_structure": "a measured one from the Crystallography Open Database", "before_relaxation": {"space_group": "Pna2_1", "cell": {"a": 15.149, "b": 7.476, "c": 10.589}, "sites": [["Ag", "4a", 0.0169, 0.0104, 0], ["Ag", "4a", 0.0622, 0.2257, 0.2348], ["Ag", "4a", 0.0677, 0.5617, 0.9165], ["Ag", "4a", 0.0813, 0.5908, 0.5939], ["Ag", "4a", 0.127, 0.2231, 0.7741], ["Ag", "4a", 0.2237, 0, 0.9797], ["Ag", "4a", 0.2273, 0.8842, 0.5822], ["Ag", "4a", 0.2412, 0.6277, 0.8034], ["Ge", "4a", 0.1243, 0.7285, 0.2495], ["S", "4a", 0.0046, 0.73, 0.1295], ["S", "4a", 0.1136, 0.8131, 0.763], ["S", "4a", 0.1224, 0.2668, 0.009], ["S", "4a", 0.1225, 0.49, 0.3725], ["S", "4a", 0.1274, 0.9684, 0.3741], ["S", "4a", 0.2418, 0.7335, 0.1275]]}}, "values": {"volume_Å3_per_atom": 19.6, "density_g_per_cm3": 6.37, "formation_energy_eV_per_atom": -0.216, "cohesive_energy_eV_per_atom": 3.41, "band_gap_eV": 0.9, "least_direct_gap_eV": 0.9, "magnetic_order": "none"}, "measured": ["Measured at an unlisted temperature: a = 15.149 Å, b = 7.476 Å and c = 10.589 Å (Eulenberger, Monatshefte für Chemie - Chemical Monthly, 1977; COD 9009692). The relaxed volume is 1.9% smaller. In the measured cell, the relaxed fractional coordinates put the farthest atom 0.36 Å from its measured place. One Ag atom's 3 nearest Ag in the measured crystal lie at a mean of 3.10 Å, and in the relaxed one the same atoms lie at a mean of 2.95 Å. Either the calculation or the measurement may be at fault, since published coordinates are often much less sure than the cell."], "notes_on_the_results": {"notes": ["Relaxed Ag₈GeS₆: space group Pna2_1, 60 atoms in the primitive cell, 19.60 Å³ per atom, 6.37 g/cm³", "Neighbours: Ag1 has 4 S (3 at 2.49 to 2.58 and 1 at 3.29 Å) and 2 Ag at 2.93 and 3.15 Å [AgS₄, with angles of 88 to 136°; 1 more S at 3.46 Å]. Ag2 has 4 S at 2.60 to 2.67 Å and 4 Ag at 2.93 to 3.18 Å [AgS₄ tetrahedron, angles 95 to 118°]. Ag3 has 4 S (2 at 2.56, 1 at 2.71 and 1 at 2.96 Å) and 3 Ag (1 at 2.89, 1 at 2.91 and 1 at 3.00 Å) [AgS₄, with angles of 79 to 145°]. Ag4 has 3 S (1 at 2.50, 1 at 2.53 and 1 at 2.82 Å) and 5 Ag at 2.92 to 3.18 Å. Ag5 and Ag6 have 4 S (3 at 2.48 to 2.61 and 1 at 3.03 to 3.20 Å) and 4 Ag at 2.91 to 3.21 Å. Ag7 has 4 S at 2.53 to 2.77 Å and 3 Ag (1 at 2.91, 1 at 2.92 and 1 at 3.02 Å) [AgS₄, with angles of 88 to 143°]. Ag8 has 4 S (2 at 2.44, 1 at 3.39 and 1 at 3.42 Å, the nearest two 170° apart) and 6 Ag at 2.89 to 3.32 Å [1 more S at 3.60 Å]. Ge has 4 S (1 at 2.21, 2 at 2.22 and 1 at 2.23 Å) [GeS₄ tetrahedron]. S1 and S5 have 1 Ge at 2.22 to 2.23 Å and 4 Ag at 2.44 to 2.82 Å. S2 has 8 Ag (5 at 2.44 to 2.67 and 3 at 3.03 to 3.29 Å). S3 has 6 Ag at 2.49 to 2.60 Å. S4 has 1 Ge at 2.22 Å and 5 Ag (3 at 2.53 to 2.61, 1 at 2.96 and 1 at 3.39 Å). S6 has 1 Ge at 2.21 Å and 3 Ag (1 at 2.48, 1 at 2.56 and 1 at 2.69 Å). The shortest Ag–Ge distance is 3.67 Å.", "DFT ends in this structure both from the starting structure and from a learned potential's guess.", "Formation energy: −0.216 eV per atom, from fcc Ag (space group Fm-3m), Ge (space group Fd-3m) and orthorhombic S₈ (space group Fddd).", "Magnetism: no moments survive from a start with parallel spins.", "Band gap (r²SCAN+rVV10): 0.90 eV, direct, at Γ."]}, "run_times": {"this_calculation": ["The learned potential PET-MAD, first guess at the structure, which DFT may not use (60 atoms): 21 s on 4 vCPUs (AMD EPYC).", "r²SCAN+rVV10 single point, 5 runs (60 atoms): from 43 s (32 k-points) to 71 s (12 k-points, spin-polarised) on 16 vCPUs (AMD EPYC), summing to 4.3 min.", "r²SCAN+rVV10 relaxation, 2 runs (60 atoms, 6 steps): 82 s (12 k-points) and 90 s (16 k-points) on 16 vCPUs.", "r²SCAN+rVV10 single point with band energies, 2 runs (60 atoms, 24 k-points): 61 s (bands at 14 k-points) and 2.5 min (bands at 58 k-points) on 16 vCPUs (AMD EPYC).", "Together these used 2.9 vCPU-hours."]}}